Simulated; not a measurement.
{"formula": "MgRhF6", "space_group": "P312", "property": "band gap", "method": {"name": "HSE06, without phonons or spin–orbit coupling", "program": "dft", "known_error": "In our one test on a magnet of a 4d or 5d metal HSE06's gap was about 2 eV wider than the measured one, and in 44 magnetic insulators of 3d metals it missed by 0.7 eV on average."}, "notes": ["Whether the gap is direct is judged in the zone of the magnetic cell, which is twice as large as the crystal's primitive cell and folds its bands.", "An atomic sphere holds only a third to three quarters of a 4d or 5d ion's spin.", "The remaining notes are on the crystal's structure and ground state.", "r²SCAN can choose the wrong magnetic order, or give one to a crystal that really has none."], "caution": "The crystal's structure or ground state is in some doubt; see the notes after the results.", "structure": {"cell": {"a": 4.826, "c": 4.605}, "sites": [["Mg", "1a", 0, 0, 0], ["Rh", "1d", "1/3", "2/3", 0.5], ["F", "6l", 0.0154, 0.344, 0.2537]], "relaxed_in": "r²SCAN", "starting_structure": "a calculated one from the Alexandria database"}, "values": {"band_gap_eV": 2.24, "gap_type": "indirect", "least_direct_gap_eV": 2.29, "sizes_of_the_largest_moments_within_atomic_spheres_μB": {"Rh": 0.62}}, "ground_state": {"method": "r²SCAN", "program": "dft", "energy_above_hull_meV_per_atom": 15, "band_gap_eV": 0.4, "magnetic_order": "antiferromagnetic"}, "notes_on_the_results": {"notes": ["The remaining notes are on the crystal's structure and ground state.", "The crystal lies 15 meV per atom above another structure of this formula, one from the Materials Project in space group R-3.", "The ground state leaves out spin–orbit coupling, which is strong on Rh, and can change or remove the moments, and with them the order and any gap."]}, "run_times": {"this_property": ["HSE06 single point with band energies (16 atoms, 48 k-points, bands at 3 k-points, spin-polarised): 52 s on 16 vCPUs (AMD EPYC)."]}}